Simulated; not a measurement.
{"material": "amorphous SiO₂/largely crystalline HfO₂ with an oxide layer of 50% Ac and 50% Tl, at 3.6×10¹⁴ cations/cm²", "family": "thinner and thicker dipole layers between amorphous silica and largely crystalline hafnia", "design": {"dopant": "Ac", "codopant": "Tl", "share": 50, "cations": 4}, "added_cations_1e14_per_cm2": {"Ac": 1.81, "Tl": 1.81}, "method": "Learned potentials made this structure. NEP89 quenched the two films, and PET-MAD relaxed them, and then, with every mass set to 25 u, melted the middle of the stack at 5000 K, held it at 3200 K for 4.5 ps, cooled it to 1400 K in 9 ps and then to 100 K, and relaxed it. r²SCAN at 500 eV (PAW, Γ point, dipole correction) then relaxed it for up to 12 steps, towards 0.12 eV/Å. Atoms tagged 0 stayed where the potentials put them, and those tagged 2 moved as one body. The undoped stacks' and crystalline oxides' values were calculated beforehand in the DFT code, with the same PAW files. A threshold shift is the vacuum step of a blank, which is the same stack with a layer of HfO₂, less this stack's. The blank's layer has as many cations as this one. What HSE06 adds to the blank is taken from a blank with eight. No cell was tested for whether bonds still join the silica to the hafnia.", "check_against_measurements": "At this dose the method failed its check. With La, Al and Y, mean shifts from the blank were 0.165 V off, where predicting no shift gives 0.166, though the three came out in the measured order. From the stack with no layer, which wasn't the check's zero, they were 0.05 V off. The measured values were interpolated or scaled from other doses, and the other elements and quantities are unchecked at this one. No measured shift was compared for Ac. No measured shift was compared for Tl.", "limits": "There is no silicon channel, gate metal or fixed charge, and the layer was put at the interface by hand. The potentials have no explicit long-range electrostatics. PET-MAD's energies favour large dipoles more than r²SCAN's do, so it probably exaggerates differences between layers. The slab's free faces can set its gap. The melt's height is fixed by an assumed volume for each oxide, which the added thickness mostly repeats.", "note": "This is one small glass. Its step scatters from glass to glass by 0.6 to 1.2 V, depending on the layer, so only the mean of many is a prediction. A state's shares are as the DFT code divides it among the atoms, and another division would give other shares.", "zero_of_the_shifts": "The blank only adds HfO₂ to HfO₂, which should shift nothing, yet its vacuum step lies 0.21 ± 0.05 V from that of the stack with no layer, for an unknown cause. So the zero of these shifts is unsure by about that much, and those from the blank were mostly more negative than the measured ones.", "threshold_shift_of_all_cells_V": {"mean": -0.551, "standard_error": 0.073, "cells": 127, "mean_from_the_stack_with_no_layer": -0.332}, "r2SCAN": {"vacuum_step_hafnia_less_silica_eV": 1.726, "slab_gap_eV": 2.27, "highest_filled_state_shares": {"Si": 0.0, "O": 0.95, "Hf": 0.05, "Tl": 0.0, "Ac": 0.0}, "lowest_empty_state_shares": {"Si": 0.06, "O": 0.43, "Hf": 0.0, "Tl": 0.51, "Ac": 0.0}, "threshold_shift_V": -3.469, "largest_force_left_eV_per_angstrom": 0.087, "dopants": {"Ac": {"effective_coordination_number": 5.08, "oxygen_bond_angstrom": 2.466, "share_of_its_oxygens_on_Si": 0.4, "share_of_its_oxygens_on_Hf": 0.7}, "Tl": {"effective_coordination_number": 6.06, "oxygen_bond_angstrom": 2.894, "share_of_its_oxygens_on_Si": 0.88, "share_of_its_oxygens_on_Hf": 0.12}}, "Si_O_Si_bridges": 45, "oxygens_on_one_Si": 6, "O_O_bonds": 0}, "structure_from_the_learned_potentials": {"cell_angstrom": [10.5, 10.5, 28.0], "elements": "Si O O O O O O Si O Si O O Si O Si Si O O O O O O O Si O Si Si Si O Si O O Si O Si O O O Si Si O O O O O O Si Si O O O O O O Si Si O O O O O Si Si O O O O Si O Si O Si O Hf Hf O Hf Hf Hf O O Hf Hf O O Hf Hf O Hf O O O O O O O Hf O Hf Hf O O O Hf O O O O O O Hf O O Hf O O O Hf O O O Hf O O O Hf O Hf O O O O O O O Hf Hf O Hf Hf O O O O Tl O Ac O Tl O O Ac", "tags": "00010101010100010110011010101001110000010110100111100011001011001011111012222121222122121121212221111221221122111111122222211221112121211221211111111111", "positions_angstrom": [[4.192, 7.309, 6.243], [10.113, 2.678, 6.919], [5.676, 0.878, 5.121], [3.733, 3.409, 10.107], [7.445, 2.252, 6.626], [3.559, 8.152, 12.729], [2.158, 2.069, 6.398], [4.138, 9.554, 13.289], [2.629, 6.923, 6.015], [1.765, 0.877, 12.422], [1.363, 6.406, 8.344], [2.433, 7.159, 10.552], [7.486, 5.762, 8.577], [6.693, 7.176, 8.464], [5.198, 10.013, 5.94], [8.426, 0.304, 9.759], [8.448, 8.192, 6.376], [8.769, 4.061, 11.89], [6.835, 5.724, 12.781], [10.499, 6.681, 5.976], [5.989, 3.708, 5.253], [7.431, 8.534, 11.962], [0.146, 8.046, 10.185], [3.377, 1.341, 7.193], [9.83, 8.9, 12.704], [1.363, 6.176, 6.716], [0.045, 9.268, 11.289], [5.959, 2.256, 6.003], [7.579, 0.325, 13.38], [1.162, 3.162, 7.079], [6.44, 9.789, 6.961], [5.861, 4.153, 17.192], [1.039, 6.653, 9.952], [9.791, 0.008, 10.565], [8.837, 1.728, 7.224], [5.156, 6.067, 5.884], [8.263, 9.516, 8.779], [6.666, 4.734, 7.623], [5.213, 7.354, 9.081], [10.053, 5.094, 12.125], [4.788, 8.552, 5.337], [7.698, 5.489, 10.117], [4.86, 5.727, 9.383], [4.737, 2.256, 7.103], [7.172, 0.398, 10.745], [1.644, 3.34, 8.635], [6.424, 5.077, 6.029], [6.914, 10.084, 12.152], [5.314, 10.069, 12.342], [4.1, 5.651, 11.773], [0.386, 4.71, 13.408], [8.926, 6.031, 7.894], [8.643, 1.626, 8.831], [3.774, 10.405, 6.609], [4.664, 4.653, 10.587], [7.346, 4.811, 11.563], [4.245, 7.67, 7.841], [7.83, 5.786, 5.529], [4.856, 8.037, 10.482], [1.404, 4.589, 6.393], [9.294, 6.532, 12.205], [8.579, 7.796, 12.861], [8.938, 6.659, 6.383], [8.978, 0.225, 6.611], [1.441, 9.93, 11.708], [2.813, 1.052, 8.69], [0.445, 5.365, 10.722], [2.518, 2.425, 9.698], [1.957, 1.868, 11.111], [3.764, 7.218, 11.445], [6.021, 3.92, 11.127], [8.029, 9.513, 7.169], [3.156, 9.425, 17.097], [9.594, 1.538, 22.452], [4.346, 9.371, 21.351], [0.847, 7.932, 22.876], [6.095, 1.536, 22.453], [2.805, 0.296, 15.618], [9.594, 6.787, 22.451], [0.873, 1.471, 13.61], [2.596, 8.255, 21.059], [7.844, 9.374, 21.355], [2.595, 6.784, 22.448], [4.424, 9.567, 19.287], [0.841, 5.492, 22.818], [0.845, 4.121, 21.35], [9.476, 5.533, 18.781], [7.84, 5.494, 22.825], [2.799, 0.163, 18.78], [1.912, 6.943, 17.354], [7.846, 2.686, 22.878], [8.139, 7.609, 14.391], [6.095, 3.007, 21.063], [7.733, 6.751, 19.159], [7.846, 7.935, 22.879], [4.344, 7.932, 22.877], [7.843, 4.124, 21.353], [2.662, 4.208, 17.093], [6.771, 6.092, 14.816], [6.11, 0.238, 18.701], [4.07, 1.966, 15.621], [2.595, 3.004, 21.058], [4.343, 2.683, 22.877], [4.747, 7.999, 16.623], [7.84, 0.245, 22.827], [9.583, 0.285, 20.868], [4.312, 4.372, 19.216], [4.947, 6.79, 15.061], [0.847, 2.683, 22.876], [2.59, 0.28, 20.866], [2.628, 5.564, 18.604], [6.185, 9.309, 17.165], [4.339, 9.472, 14.883], [4.234, 2.992, 17.339], [2.088, 1.309, 17.225], [9.311, 2.241, 15.902], [6.938, 1.619, 17.523], [0.845, 9.371, 21.35], [9.593, 8.259, 21.063], [6.09, 0.284, 20.867], [0.841, 0.242, 22.82], [4.345, 4.122, 21.35], [2.591, 5.53, 20.866], [7.704, 9.584, 19.246], [6.783, 6.794, 16.838], [6.095, 6.784, 22.452], [6.089, 5.533, 20.865], [6.087, 5.582, 18.68], [1.112, 9.5, 19.031], [0.837, 4.742, 19.209], [4.345, 0.241, 22.823], [9.859, 7.265, 17.896], [6.096, 8.257, 21.064], [9.355, 9.382, 16.818], [9.582, 5.534, 20.866], [7.859, 3.31, 16.919], [7.988, 8.26, 17.788], [9.594, 3.008, 21.063], [2.595, 1.535, 22.45], [0.797, 8.603, 17.276], [4.344, 5.49, 22.821], [4.458, 6.764, 18.215], [7.825, 4.196, 18.99], [9.526, 4.579, 17.015], [1.117, 9.404, 7.886], [3.107, 0.372, 13.276], [0.659, 3.689, 15.539], [1.13, 9.657, 15.48], [5.892, 2.452, 13.819], [4.39, 1.538, 18.692], [7.389, 4.25, 15.181], [9.429, 0.151, 14.864]]}, "structure_after_r2SCAN": {"cell_angstrom": [10.5, 10.5, 28.0], "elements": "Si O O O O O O Si O Si O O Si O Si Si O O O O O O O Si O Si Si Si O Si O O Si O Si O O O Si Si O O O O O O Si Si O O O O O O Si Si O O O O O Si Si O O O O Si O Si O Si O Hf Hf O Hf Hf Hf O O Hf Hf O O Hf Hf O Hf O O O O O O O Hf O Hf Hf O O O Hf O O O O O O Hf O O Hf O O O Hf O O O Hf O O O Hf O Hf O O O O O O O Hf Hf O Hf Hf O O O O Tl O Ac O Tl O O Ac", "tags": "00010101010100010110011010101001110000010110100111100011001011001011111012222121222122121121212221111221221122111111122222211221112121211221211111111111", "positions_angstrom": [[4.192, 7.309, 6.243], [10.113, 2.678, 6.919], [5.676, 0.878, 5.121], [3.806, 3.397, 10.036], [7.445, 2.252, 6.626], [3.531, 8.135, 12.712], [2.158, 2.069, 6.398], [4.273, 9.508, 13.16], [2.629, 6.923, 6.015], [1.98, 0.889, 12.311], [1.363, 6.406, 8.344], [2.416, 7.085, 10.568], [7.486, 5.762, 8.577], [6.693, 7.176, 8.464], [5.198, 10.013, 5.94], [8.463, 0.3, 9.76], [8.448, 8.192, 6.376], [8.78, 4.046, 11.861], [6.886, 5.86, 12.708], [10.499, 6.681, 5.976], [5.989, 3.708, 5.253], [7.726, 8.485, 11.774], [0.182, 8.042, 10.162], [3.377, 1.341, 7.193], [10.001, 8.856, 12.71], [1.363, 6.176, 6.716], [0.117, 9.263, 11.282], [5.959, 2.256, 6.003], [7.704, 0.208, 13.33], [1.162, 3.162, 7.079], [6.44, 9.789, 6.961], [6.173, 4.747, 16.694], [1.023, 6.607, 9.957], [9.844, -0.012, 10.532], [8.837, 1.728, 7.224], [5.156, 6.067, 5.884], [8.263, 9.516, 8.779], [6.666, 4.734, 7.623], [5.213, 7.354, 9.081], [10.132, 4.981, 12.097], [4.788, 8.552, 5.337], [7.738, 5.501, 10.104], [4.888, 5.715, 9.358], [4.737, 2.256, 7.103], [7.226, 0.403, 10.741], [1.644, 3.34, 8.635], [6.424, 5.077, 6.029], [7.082, 9.962, 12.094], [5.511, 9.753, 12.216], [4.109, 5.611, 11.758], [0.594, 4.486, 13.227], [8.926, 6.031, 7.894], [8.643, 1.626, 8.831], [3.774, 10.405, 6.609], [4.711, 4.645, 10.574], [7.384, 4.858, 11.576], [4.245, 7.67, 7.841], [7.83, 5.786, 5.529], [4.81, 8.005, 10.468], [1.404, 4.589, 6.393], [9.502, 6.465, 12.289], [8.73, 7.742, 12.843], [8.938, 6.659, 6.383], [8.978, 0.225, 6.611], [1.517, 9.978, 11.608], [2.813, 1.052, 8.69], [0.407, 5.287, 10.613], [2.556, 2.454, 9.669], [1.954, 1.934, 11.053], [3.747, 7.172, 11.456], [6.071, 3.944, 11.116], [8.029, 9.513, 7.169], [3.32, 9.775, 16.855], [9.879, 1.844, 22.123], [4.632, 9.677, 21.022], [1.133, 8.238, 22.547], [6.38, 1.842, 22.124], [2.923, 0.555, 15.297], [9.879, 7.093, 22.122], [1.321, 1.494, 13.638], [2.881, 8.56, 20.73], [8.129, 9.68, 21.026], [2.881, 7.09, 22.119], [4.638, 9.901, 18.949], [1.127, 5.797, 22.489], [1.13, 4.426, 21.021], [9.772, 5.814, 18.453], [8.125, 5.8, 22.496], [2.948, 0.517, 18.459], [2.36, 7.254, 17.07], [8.132, 2.992, 22.549], [8.194, 7.63, 14.333], [6.381, 3.312, 20.734], [8.082, 7.098, 18.898], [8.132, 8.241, 22.55], [4.63, 8.238, 22.548], [8.129, 4.43, 21.024], [3.105, 4.459, 16.827], [6.815, 6.126, 14.851], [6.26, 0.535, 18.4], [4.198, 2.217, 15.398], [2.881, 3.31, 20.729], [4.628, 2.989, 22.548], [4.869, 8.29, 16.488], [8.126, 0.55, 22.498], [9.868, 0.59, 20.538], [4.713, 4.62, 18.872], [5.039, 6.983, 14.991], [1.133, 2.988, 22.547], [2.876, 0.586, 20.537], [2.992, 5.815, 18.308], [6.383, 9.618, 16.895], [4.481, 9.641, 14.726], [4.76, 3.287, 17.048], [2.03, 1.502, 16.835], [9.537, 2.374, 15.856], [6.754, 2.147, 17.194], [1.131, 9.676, 21.021], [9.879, 8.564, 20.734], [6.376, 0.589, 20.538], [1.127, 0.547, 22.491], [4.63, 4.427, 21.021], [2.877, 5.836, 20.536], [7.94, 9.972, 18.903], [7.004, 7.142, 16.655], [6.381, 7.09, 22.123], [6.374, 5.839, 20.536], [6.426, 5.948, 18.406], [1.351, 9.759, 18.768], [1.14, 5.016, 18.827], [4.631, 0.547, 22.494], [10.166, 7.508, 17.536], [6.382, 8.563, 20.734], [9.66, 9.69, 16.612], [9.868, 5.84, 20.537], [8.145, 3.574, 16.596], [8.258, 8.59, 17.516], [9.88, 3.314, 20.734], [2.881, 1.84, 22.121], [1.104, 8.837, 16.997], [4.63, 5.796, 22.492], [4.749, 7.094, 18.119], [8.078, 4.509, 18.681], [9.742, 4.879, 16.67], [1.108, 9.417, 8.041], [3.419, 0.415, 12.912], [1.066, 3.76, 15.543], [1.392, 9.698, 15.141], [6.108, 2.39, 13.686], [4.495, 1.861, 18.402], [7.638, 4.258, 14.796], [9.708, 0.35, 14.652]]}, "run_times": ["melt and quench of 2 cells with the learned potential PET-MAD, 64 runs (152 atoms): 2,760 to 8,044 s each on 4 vCPUs (AMD EPYC).", "r²SCAN relaxation, 127 runs (152 atoms): 263 to 1,882 s each on 16 vCPUs (AMD EPYC, Intel Xeon).", "HSE06 single point, 4 runs (152 atoms): 665 to 1,235 s each on 16 vCPUs (AMD EPYC, Intel Xeon)."]}